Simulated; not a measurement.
{"material": "amorphous SiO₂/largely crystalline HfO₂ with an oxide layer of 50% Be and 50% Mg", "family": "dipole layers between amorphous silica and largely crystalline hafnia", "design": {"dopant": "Mg", "codopant": "Be", "share": 50}, "added_cations_1e14_per_cm2": {"Be": 3.63, "Mg": 3.63}, "method": "Learned potentials made this structure. NEP89 quenched the two films, and PET-MAD relaxed them, and then, with every mass set to 25 u, melted the middle of the stack at 5000 K, held it at 3200 K for 4.5 ps, cooled it to 1400 K in 9 ps and then to 100 K, and relaxed it. r²SCAN at 500 eV (PAW, Γ point, dipole correction) then relaxed it for up to 12 steps, towards 0.12 eV/Å. Atoms tagged 0 stayed where the potentials put them, and those tagged 2 moved as one body. The undoped stacks' and crystalline oxides' values were calculated beforehand in the DFT code, with the same PAW files. A threshold shift is the vacuum step of a blank, which is the same stack with a layer of HfO₂, less this stack's.", "check_against_measurements": "This method missed its check: for six elements, differences between mean shifts were 0.32 V off, where 0.25 was allowed and predicting no change gives 0.44. That supports a large change's direction, and not its size. The other quantities are unchecked. No measured shift was compared for Be.", "limits": "There is no silicon channel, gate metal or fixed charge, and the layer was put at the interface by hand. The potentials have no explicit long-range electrostatics. PET-MAD's energies favour large dipoles more than r²SCAN's do, so it probably exaggerates differences between layers. The slab's free faces can set its gap. The melt's height is fixed by an assumed volume for each oxide, which the added thickness mostly repeats.", "note": "This is one small glass. Its step scatters from glass to glass by 0.6 to 1.2 V, depending on the layer, so only the mean of many is a prediction. A state's shares are as the DFT code divides it among the atoms, and another division would give other shares.", "zero_of_the_shifts": "The blank only adds HfO₂ to HfO₂, which should shift nothing, yet its vacuum step lies 0.26 ± 0.05 V from that of the stack with no layer, for an unknown cause. So the zero of these shifts is unsure by about that much, and those from the blank were mostly more negative than the measured ones. This layer's mean shift is negative from the blank and positive from the stack with no layer, so the calculation doesn't show which way it moves a threshold.", "threshold_shift_of_all_cells_V": {"mean": -0.134, "standard_error": 0.073, "cells": 125, "mean_from_the_stack_with_no_layer": 0.137}, "r2SCAN": {"vacuum_step_hafnia_less_silica_eV": -2.487, "slab_gap_eV": 2.819, "highest_filled_state_shares": {"Si": 0.04, "O": 0.94, "Hf": 0.0, "Mg": 0.02, "Be": 0.0}, "lowest_empty_state_shares": {"Si": 0.0, "O": 0.4, "Hf": 0.6, "Mg": 0.0, "Be": 0.0}, "threshold_shift_V": 1.091, "largest_force_left_eV_per_angstrom": 0.102, "dopants": {"Be": {"effective_coordination_number": 2.92, "oxygen_bond_angstrom": 1.543, "share_of_its_oxygens_on_Si": 0.33, "share_of_its_oxygens_on_Hf": 0.75}, "Mg": {"effective_coordination_number": 4.03, "oxygen_bond_angstrom": 2.011, "share_of_its_oxygens_on_Si": 0.39, "share_of_its_oxygens_on_Hf": 0.72}}, "Si_O_Si_bridges": 41, "oxygens_on_one_Si": 14, "O_O_bonds": 0}, "structure_from_the_learned_potentials": {"cell_angstrom": [10.5, 10.5, 28.0], "elements": "Si O O Si O O O O O O O O O O Si O O O O Si O Si O Si O O O Si O O Si O Si Si O O O O O Si O O Si Si Si Si Si O O O O O O Si Si O O O Si Si Si Si O O O O O O Si Si O O O O Hf O O Hf Hf O O Hf O O O O O Hf Hf O O Hf Hf O O Hf O O O O O Hf O O O Hf Hf Hf O O Hf O O O Hf O O O O O O O O Hf O Hf Hf Hf Hf O O O O O O O O Hf Hf Hf Hf O O O O Mg Be Mg O O Be O Mg O Be O Mg Be O O", "tags": "1001111100110100100000001010110110011001000101000001100100111100111110012212212222211111122211212111212122211212122211221122112121112212122211111111111111111111", "positions_angstrom": [[4.777, 5.239, 9.866], [6.033, 1.217, 6.45], [3.886, 8.082, 8.766], [10.021, 3.411, 14.939], [4.138, 3.004, 12.106], [3.37, 8.131, 12.034], [10.422, 0.813, 9.745], [4.889, 6.568, 10.723], [4.447, 2.524, 8.176], [1.002, 2.716, 5.413], [7.028, 0.933, 16.384], [6.962, 2.509, 11.775], [8.086, 0.843, 8.135], [1.692, 7.636, 10.008], [3.244, 1.565, 8.706], [6.092, 9.52, 7.982], [10.335, 4.698, 13.974], [9.304, 9.105, 8.184], [6.905, 5.936, 6.178], [1.547, 9.244, 6.017], [5.449, 5.414, 8.429], [9.769, 4.477, 8.645], [0.288, 3.91, 7.545], [2.596, 6.413, 6.14], [2.162, 8.56, 16.391], [10.462, 9.365, 5.738], [8.175, 10.236, 10.509], [6.982, 0.121, 7.152], [9.629, 4.289, 16.349], [5.812, 4.158, 10.457], [2.14, 1.703, 6.028], [1.321, 2.993, 11.478], [4.929, 7.997, 11.541], [4.805, 9.402, 8.953], [7.857, 9.764, 6.084], [8.653, 3.356, 9.384], [0.788, 8.392, 12.266], [8.753, 5.523, 7.955], [1.642, 5.239, 5.542], [2.905, 3.199, 11.015], [5.622, 3.816, 6.277], [9.032, 7.354, 6.121], [8.516, 5.862, 6.391], [0.286, 1.594, 11.164], [4.952, 2.414, 6.626], [0.128, 9.656, 12.966], [9.152, 8.893, 6.549], [4.192, 6.049, 6.12], [2.104, 0.169, 5.476], [2.278, 7.878, 5.435], [9.487, 4.816, 5.53], [2.932, 1.786, 10.228], [1.717, 6.031, 12.401], [5.515, 5.344, 6.793], [2.284, 7.912, 8.517], [5.236, 9.256, 10.508], [2.138, 6.531, 7.695], [2.01, 1.713, 7.664], [9.025, 10.469, 9.182], [1.946, 7.49, 11.622], [8.289, 3.237, 10.961], [5.689, 3.526, 11.919], [3.814, 0.082, 8.544], [1.738, 9.137, 7.62], [0.077, 5.024, 9.891], [9.05, 9.516, 12.835], [3.294, 4.504, 10.115], [0.734, 0.529, 12.301], [0.729, 8.503, 15.671], [0.465, 4.179, 5.955], [3.65, 2.209, 5.678], [5.987, 7.924, 12.686], [7.26, 10.139, 22.521], [2.013, 3.128, 22.538], [1.634, 8.446, 18.339], [2.013, 10.133, 22.526], [4.456, 6.625, 22.587], [5.076, 4.785, 14.914], [5.885, 3.128, 21.047], [9.7, 3.132, 22.584], [7.26, 3.135, 22.514], [0.64, 10.133, 21.054], [9.702, 6.635, 22.578], [5.779, 6.646, 19.054], [8.452, 6.383, 17.72], [3.297, 9.731, 18.584], [1.816, 4.83, 16.618], [4.886, 8.338, 18.508], [8.864, 6.123, 15.137], [2.012, 6.635, 22.537], [4.456, 3.123, 22.582], [0.642, 3.134, 21.063], [2.368, 5.256, 18.457], [0.432, 6.981, 15.135], [10.025, 4.883, 20.769], [7.062, 1.55, 14.526], [2.049, 8.381, 20.574], [3.086, 1.502, 16.803], [5.677, 10.37, 18.908], [3.159, 3.932, 14.451], [7.297, 8.382, 20.569], [8.228, 8.405, 17.391], [10.023, 8.384, 20.763], [0.89, 2.589, 15.155], [2.052, 4.885, 20.581], [8.555, 8.383, 22.151], [3.304, 1.376, 22.16], [9.345, 4.62, 18.389], [4.885, 4.688, 16.992], [7.298, 4.891, 20.565], [1.366, 2.63, 17.105], [4.456, 10.125, 22.585], [3.189, 3.298, 18.557], [9.702, 10.133, 22.577], [8.552, 1.383, 22.148], [7.296, 1.384, 20.563], [0.762, 6.532, 18.883], [10.324, 8.741, 17.055], [10.024, 1.386, 20.764], [4.769, 1.376, 20.763], [3.28, 7.053, 18.352], [8.172, 3.128, 18.453], [4.774, 4.879, 20.772], [3.304, 8.375, 22.16], [0.695, 10.064, 19.035], [7.301, 1.318, 18.285], [8.552, 4.883, 22.152], [3.825, 1.147, 18.719], [5.886, 10.129, 21.052], [0.612, 3.696, 18.785], [10.463, 1.394, 17.414], [8.36, 8.085, 15.46], [2.048, 1.388, 20.575], [4.772, 8.377, 20.769], [9.43, 2.303, 11.664], [7.262, 6.634, 22.53], [5.385, 2.615, 14.672], [0.643, 6.634, 21.06], [5.891, 6.629, 21.057], [3.308, 4.876, 22.165], [2.049, 5.571, 14.547], [6.252, 8.207, 17.104], [6.078, 4.714, 12.995], [8.244, 6.533, 13.369], [8.56, 10.203, 18.34], [0.038, 4.929, 11.797], [10.1, 0.104, 18.094], [3.488, 2.118, 14.916], [6.978, 5.426, 15.542], [6.961, 0.099, 13.243], [4.638, 3.576, 17.953], [8.429, 4.682, 11.681], [7.518, 8.464, 13.641], [0.543, 9.644, 14.55], [7.96, 10.301, 12.01], [8.734, 2.589, 14.486], [6.406, 5.953, 17.361], [7.49, 5.466, 12.599], [5.514, 2.463, 18.588], [3.816, 6.331, 14.775]]}, "structure_after_r2SCAN": {"cell_angstrom": [10.5, 10.5, 28.0], "elements": "Si O O Si O O O O O O O O O O Si O O O O Si O Si O Si O O O Si O O Si O Si Si O O O O O Si O O Si Si Si Si Si O O O O O O Si Si O O O Si Si Si Si O O O O O O Si Si O O O O Hf O O Hf Hf O O Hf O O O O O Hf Hf O O Hf Hf O O Hf O O O O O Hf O O O Hf Hf Hf O O Hf O O O Hf O O O O O O O O Hf O Hf Hf Hf Hf O O O O O O O O Hf Hf Hf Hf O O O O Mg Be Mg O O Be O Mg O Be O Mg Be O O", "tags": "1001111100110100100000001010110110011001000101000001100100111100111110012212212222211111122211212111212122211212122211221122112121112212122211111111111111111111", "positions_angstrom": [[4.792, 5.263, 9.868], [6.033, 1.217, 6.45], [3.886, 8.082, 8.766], [10.129, 3.603, 14.806], [4.132, 3.056, 12.121], [3.387, 8.236, 11.994], [10.442, 0.856, 9.666], [4.903, 6.585, 10.744], [4.447, 2.524, 8.176], [1.002, 2.716, 5.413], [7.175, 1.166, 16.212], [6.988, 2.585, 11.857], [8.086, 0.843, 8.135], [1.672, 7.681, 9.997], [3.244, 1.565, 8.706], [6.092, 9.52, 7.982], [10.408, 4.888, 13.834], [9.304, 9.105, 8.184], [6.905, 5.936, 6.178], [1.547, 9.244, 6.017], [5.449, 5.414, 8.429], [9.769, 4.477, 8.645], [0.288, 3.91, 7.545], [2.596, 6.413, 6.14], [2.35, 8.706, 16.225], [10.462, 9.365, 5.738], [8.215, 10.249, 10.48], [6.982, 0.121, 7.152], [9.761, 4.503, 16.196], [5.804, 4.148, 10.45], [2.14, 1.703, 6.028], [1.308, 3.054, 11.409], [4.951, 8.034, 11.539], [4.805, 9.402, 8.953], [7.857, 9.764, 6.084], [8.679, 3.358, 9.41], [0.804, 8.408, 12.265], [8.753, 5.523, 7.955], [1.642, 5.239, 5.542], [2.907, 3.237, 10.993], [5.622, 3.816, 6.277], [9.032, 7.354, 6.121], [8.516, 5.862, 6.391], [0.325, 1.633, 11.076], [4.952, 2.414, 6.626], [0.246, 9.762, 12.881], [9.152, 8.893, 6.549], [4.192, 6.049, 6.12], [2.104, 0.169, 5.476], [2.278, 7.878, 5.435], [9.487, 4.816, 5.53], [2.953, 1.812, 10.233], [1.82, 6.091, 12.327], [5.515, 5.344, 6.793], [2.284, 7.912, 8.517], [5.272, 9.268, 10.495], [2.138, 6.531, 7.695], [2.01, 1.713, 7.664], [9.05, 10.481, 9.148], [1.984, 7.563, 11.586], [8.335, 3.241, 10.99], [5.696, 3.596, 11.946], [3.814, 0.082, 8.544], [1.738, 9.137, 7.62], [0.091, 5.075, 9.854], [9.167, 9.699, 12.805], [3.304, 4.54, 10.107], [0.898, 0.564, 12.146], [0.9, 8.672, 15.537], [0.465, 4.179, 5.955], [3.65, 2.209, 5.678], [5.976, 7.973, 12.717], [7.462, 10.388, 22.335], [2.214, 3.376, 22.353], [1.827, 8.678, 18.176], [2.214, 10.381, 22.34], [4.658, 6.873, 22.402], [5.201, 5.025, 14.806], [6.086, 3.377, 20.861], [9.902, 3.38, 22.399], [7.462, 3.384, 22.329], [0.841, 10.382, 20.869], [9.903, 6.884, 22.392], [5.984, 6.913, 18.881], [8.635, 6.623, 17.581], [3.486, 9.973, 18.398], [1.939, 5.042, 16.489], [5.075, 8.585, 18.311], [9.009, 6.314, 14.951], [2.214, 6.884, 22.351], [4.658, 3.371, 22.396], [0.844, 3.383, 20.878], [2.583, 5.481, 18.284], [0.578, 7.156, 15.011], [10.227, 5.131, 20.583], [7.193, 1.712, 14.33], [2.25, 8.629, 20.389], [3.265, 1.716, 16.617], [5.875, 10.616, 18.725], [3.318, 4.129, 14.41], [7.498, 8.631, 20.384], [8.408, 8.628, 17.21], [10.225, 8.633, 20.577], [1.025, 2.822, 14.994], [2.253, 5.134, 20.396], [8.756, 8.632, 21.966], [3.506, 1.624, 21.974], [9.55, 4.865, 18.22], [5.015, 4.963, 16.898], [7.5, 5.139, 20.38], [1.548, 2.844, 16.926], [4.657, 10.374, 22.399], [3.384, 3.502, 18.399], [9.903, 10.382, 22.392], [8.753, 1.632, 21.963], [7.497, 1.632, 20.377], [0.962, 6.763, 18.716], [10.507, 8.938, 16.914], [10.226, 1.635, 20.579], [4.97, 1.625, 20.578], [3.479, 7.286, 18.198], [8.376, 3.376, 18.312], [4.976, 5.128, 20.586], [3.506, 8.623, 21.975], [0.882, 10.309, 18.852], [7.519, 1.565, 18.092], [8.754, 5.131, 21.966], [4.028, 1.384, 18.529], [6.088, 10.377, 20.866], [0.814, 3.914, 18.62], [10.616, 1.63, 17.234], [8.543, 8.279, 15.293], [2.25, 1.636, 20.389], [4.974, 8.625, 20.584], [9.426, 2.214, 11.647], [7.463, 6.883, 22.345], [5.55, 2.82, 14.487], [0.844, 6.882, 20.874], [6.092, 6.878, 20.872], [3.509, 5.125, 21.979], [2.186, 5.75, 14.437], [6.432, 8.433, 16.906], [6.12, 4.882, 12.893], [8.333, 6.686, 13.198], [8.748, 10.429, 18.165], [0.079, 5.065, 11.738], [10.273, 0.34, 17.923], [3.67, 2.283, 14.69], [7.122, 5.638, 15.408], [7.034, 0.176, 13.159], [4.822, 3.802, 17.806], [8.504, 4.682, 11.695], [7.56, 8.616, 13.526], [0.722, 9.831, 14.442], [8.079, 10.434, 11.96], [8.863, 2.749, 14.376], [6.603, 6.177, 17.221], [7.558, 5.575, 12.498], [5.726, 2.709, 18.404], [3.928, 6.545, 14.652]]}, "run_times": ["melt and quench of 2 cells with the learned potential PET-MAD, 64 runs (160 atoms): 2,148 to 7,943 s each on 4 vCPUs (AMD EPYC, Intel Xeon).", "r²SCAN relaxation, 126 runs (160 atoms): 101 to 791 s each on 16 vCPUs (AMD EPYC, Intel Xeon).", "HSE06 single point, 4 runs (160 atoms): 426 to 880 s each on 16 vCPUs (AMD EPYC, Intel Xeon)."]}